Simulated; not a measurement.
{"formula": "Er2H2I3Cl", "space_group": "P3m1", "property": "band gap", "method": {"name": "HSE06, without phonons or spin–orbit coupling, but for the values that name the coupling", "program": "our DFT code", "known_error": "In our tests on six semiconductors with 4f electrons in the core, HSE06's gap was narrower than the measured one, mostly an edge of absorption, by 0.35 eV on average and by up to 0.6."}, "notes": ["HSE06's band edges were sought on its k-mesh, at points where the ground state's bands lie at or near their edges, and where its own levels pointed to a narrower gap. So a place that symmetry doesn't fix is usually taken from those bands, and is only rough.", "Real 4f levels can lie within the gap, and absorb light below it.", "Coordinates of k are in the reciprocal axes of the conventional cell.", "The remaining notes are on the crystal's structure and ground state.", "Er is calculated as trivalent, with its 4f electrons held in the core, so their moment and levels are left out. Its PAW file is pslibrary's, regenerated with an added f projector that was set by agreement with VASP.", "The ground state's values with spin–orbit coupling are our DFT code's without it, plus the changes that VASP finds in r²SCAN, since our DFT code can't add it with our PAW files that hold 4f electrons in the core."], "caution": "The crystal's structure or ground state is in some doubt; see the notes after the results.", "values": {"band_gap_eV": 3.97, "gap_type": "indirect", "valence_top_at": "near k = (0.04, 0.04, 0)", "conduction_bottom_at": "near k = (0, 0.19, 0.01)", "least_direct_gap_eV": 4.19, "least_direct_gap_at": "near k = (0.03, 0, 0)", "band_gap_with_spin_orbit_eV": 3.72, "least_direct_gap_with_spin_orbit_eV": 3.86}, "structure": {"cell": {"a": 3.877, "c": 14.764}, "sites": [["Er", "1a", 0, 0, 0], ["Er", "1a", 0, 0, 0.4734], ["H", "1b", "1/3", "2/3", 0.4765], ["H", "1c", "2/3", "1/3", 0.9998], ["I", "1b", "1/3", "2/3", 0.1426], ["I", "1b", "1/3", "2/3", 0.8571], ["I", "1c", "2/3", "1/3", 0.6174], ["Cl", "1c", "2/3", "1/3", 0.3618]], "relaxed_in": "r²SCAN+rVV10", "starting_structure": "a calculated one from the Open Quantum Materials Database"}, "ground_state": {"method": "r²SCAN+rVV10", "program": "our DFT code", "energy_above_hull_meV_per_atom": 14, "band_gap_eV": 3.49, "band_gap_with_spin_orbit_eV": 3.24, "magnetic_order_without_4f_moments": "none"}, "notes_on_the_results": {"notes": ["At their nearest, the two edges' k-points lie 0.26 Å⁻¹ apart.", "The gap with spin–orbit coupling is HSE06's, less the 0.25 eV that the coupling takes from the gap in VASP's r²SCAN on this structure. That is only an estimate, and may be too wide, since VASP's band edges weren't searched for. The least direct gap with it is estimated in the same way. The coupling can't be added in our DFT code, since our PAW files with 4f electrons in the core are only scalar-relativistic.", "The remaining notes are on the crystal's structure and ground state.", "The ground state's band edges weren't searched for again with spin–orbit coupling, so its gap with that may be too wide."]}, "run_times": {"this_property": ["Our DFT code, HSE06 single point with band energies (8 atoms, 36 k-points, bands at 4 k-points): 53 s on 16 vCPUs (Intel Xeon)."]}}